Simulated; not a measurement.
{"formula": "NiRhSn4", "space_group": "I4/mcm", "property": "orbital make-up of the electronic states", "method": {"name": "r²SCAN, with Löwdin's projections of the states", "program": "our DFT code", "known_error": "In our tests on 61 crystals, our DFT code and VASP agreed within 0.05 eV on a centre and 1 point on a share nine times in ten, but another choice of orbitals often changes a share by 10 to 60% of itself, and typically moves a centre by 0.1 eV, or by 0.3 for an early metal's d and 0.7 for a metal's p."}, "notes": ["Our DFT code projects the states on free atoms' orbitals, made orthogonal by Löwdin's method, and our own script averages over energy, so counts and shares are approximate.", "A shell's centre is the mean energy of the middle 80% of its filled states, over all its element's atoms, and its marks are the means around their 10% and 90% points. Its count includes its share of the bonds, so a formally empty shell has one too.", "Energies are from the Fermi level, and states are counted down to −12 eV, or −17 for Sn 5s and Sn 5p. A shell may have gaps between its marks, so its centre is a mean and needn't be a level. Weight in a distant band can pull a mark far out, and the centre too.", "Densities of states are of both spins, and are converged to about 5%, except beside narrow peaks and in dips. Those at the Fermi level are averaged over about 0.1 eV, so beside a steep edge they take in its tail.", "The rest of the states lies in shells that aren't named, such as most elements' outer s, or in no orbital, as between the atoms. Most metals' empty p shells aren't projected on, so their neighbours' counts and shares take in part of that weight.", "These states are calculated without spin–orbit coupling, which would split Sn 5p."], "values": {"filled_shells": {"Ni 3d": {"electrons_per_atom": 9.0, "centre_eV": -1.79, "lower_mark_eV": -3.1, "upper_mark_eV": -0.9}, "Rh 4d": {"electrons_per_atom": 8.5, "centre_eV": -3.09, "lower_mark_eV": -5.2, "upper_mark_eV": -1.3}, "Sn 5s": {"electrons_per_atom": 1.4, "centre_eV": -7.62, "lower_mark_eV": -10.8, "upper_mark_eV": -2.6}, "Sn 5p": {"electrons_per_atom": 2.6, "centre_eV": -3.96, "lower_mark_eV": -8.8, "upper_mark_eV": -1.0}}, "states_at_the_fermi_level_per_eV_per_atom": 0.37, "mean_states_per_eV_per_atom_in_ranges_from_the_fermi_level": {"−1.5 to 0 eV": 0.71, "−0.3 to 0 eV": 0.36, "0 to 0.3 eV": 0.4, "0 to 1.5 eV": 0.41}, "shares_at_the_fermi_level_percent": {"Sn 5p": 42, "Ni 3d": 25, "Rh 4d": 17, "Sn 5s": 12, "the rest": 5}, "states_at_the_fermi_level_per_eV_per_atom_of_its_element": {"Ni 3d": 0.56, "Rh 4d": 0.38, "Sn 5s": 0.066, "Sn 5p": 0.23}}, "structure": {"cell": {"a": 6.414, "c": 11.41}, "sites": [["Ni", "4c", 0, 0, 0], ["Rh", "4a", 0, 0, 0.25], ["Sn", "16l", 0.1628, 0.6628, 0.1288]], "relaxed_in": "r²SCAN", "starting_structure": "a calculated one from the Alexandria database"}, "ground_state": {"method": "r²SCAN", "program": "our DFT code", "energy_above_hull_meV_per_atom": 109, "magnetic_order": "none"}, "notes_on_the_results": {"notes": ["Within 1.5 eV of the Fermi level the density of states, per eV and atom and averaged over about 0.1 eV, is highest (1.84) at −1.45 eV. It stays above half of that from −2.03 to −1.23 eV, which reaches beyond those 1.5 eV. Within 1.5 eV of the Fermi level it is lowest (0.34) at +1.00 eV.", "The remaining notes are on the crystal's structure and ground state.", "The crystal lies 109 meV per atom above another structure of this formula, one from Alexandria in space group P4/mmm."]}, "run_times": {"this_property": ["Our DFT code, r²SCAN single point with density of states (12 atoms, 7×7×7 k-mesh, 12×12×12 k-mesh for the density of states): 41 s on 16 vCPUs (Intel Xeon)."]}}